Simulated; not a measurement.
{"formula": "C5H5NOS", "space_group": "Pna2_1", "property": "refractive index and optical absorption", "method": {"name": "r²SCAN+rVV10 by independent particles, moved to HSE06's gap, without excitons, local fields, phonons or spin–orbit coupling", "program": "dft", "known_error": "In our tests on three crystals of molecules or rare-gas atoms the refractive index was 6 to 9% too high, partly because their relaxed cells are denser than the measured ones."}, "notes": ["Local fields, which are strong in a molecule or a molecular ion, would lower the index most along its bonds, and can halve the birefringence, though they hardly changed a carbonate's.", "The onsets rest on HSE06's gap, which is too narrow in such crystals, and leave out excitons, which lower a real edge and so take back much of that error, or reverse it. In our two tests, that gap lay 0.3 and 0.4 eV above the measured edge of absorption.", "Coordinates of k are in the reciprocal axes of the conventional cell.", "The remaining notes are on the crystal's structure and ground state.", "In a crystal of molecules, the gap in r²SCAN+rVV10 was typically 35 to 45% narrower than by G₀W₀ in our tests."], "caution": "The crystal's structure or ground state is in some doubt; see the notes after the results.", "values": {"refractive_index_at_long_wavelengths": 1.84, "electronic_permittivity": 3.38, "refractive_index_at_589_nm": 1.9, "refractive_index_at_589_nm_by_polarisation": {"along a": 2.01, "along b": 1.65, "along c": 2.02}, "birefringence_at_long_wavelengths": 0.318, "birefringence_at_589_nm": 0.368, "abbe_number": 18, "onset_of_direct_absorption_at_1_per_μm_eV": 4.09, "onset_above_band_gap_eV": 0.13, "onset_of_direct_absorption_at_10_per_μm_eV": 4.14, "direct_absorption_at_589_nm_per_μm": 0, "efficiency_of_an_ideal_solar_cell_0.5_μm_thick_by_direct_absorption_percent": 0.0}, "structure": {"cell": {"a": 22.378, "b": 3.713, "c": 6.397}, "sites": [["C", "4a", 0.0507, 0.2351, 0], ["C", "4a", 0.0987, 0.5122, 0.4336], ["C", "4a", 0.1119, 0.2367, 0.0692], ["C", "4a", 0.1342, 0.3554, 0.2598], ["C", "4a", 0.2178, 0.164, 0.1155], ["H", "4a", 0.019, 0.3725, 0.1051], ["H", "4a", 0.0608, 0.6689, 0.3765], ["H", "4a", 0.0811, 0.2998, 0.5353], ["H", "4a", 0.1271, 0.6852, 0.5288], ["H", "4a", 0.2353, 0.6017, 0.5958], ["O", "4a", 0.0336, 0.0919, 0.8379], ["N", "4a", 0.1943, 0.309, 0.2831], ["S", "4a", 0.1693, 0.0687, 0.9173]], "relaxed_in": "r²SCAN+rVV10", "starting_structure": "a measured one from the Crystallography Open Database"}, "ground_state": {"method": "r²SCAN+rVV10", "program": "dft", "energy_above_hull_meV_per_atom": 255, "magnetic_order": "none"}, "notes_on_the_results": {"notes": ["Every transition is moved up by 0.95 eV, which makes the least direct gap 4.09 eV, as in HSE06. The band gap in HSE06 is 3.96 eV, and without phonons nothing is absorbed between the two.", "The transition across r²SCAN+rVV10's least direct gap, at a point near k = (0, 0.15, 0), is weak: its Kane energy 2|p|²/m is 0.15 eV, as a mean over polarisations (0.34 along a, 0.10 along b and 0.01 along c). That is summed over the 2 transitions within about 0.03 eV of the lowest. The first transition at that point whose mean Kane energy is 1 eV or more lies 0.29 eV higher. But absorption is strong just above that gap, so the transition across the least direct gap doesn't describe the edge.", "Up to 11 eV, the mean ε₂, smoothed by 0.1 eV, has 5 peaks, of which the lowest in energy and the most prominent are 6.2 at 4.5 eV, 1.8 at 5.4 eV, 4.3 at 8.0 eV and 4.1 at 9.7 eV.", "The remaining notes are on the crystal's structure and ground state.", "Its volume ends 10% smaller than in the measured structure from which it began. The calculation leaves out thermal and zero-point expansion.", "Learned potentials relaxed some other structures of this formula and put them higher, and DFT didn't calculate them, so one may still be lower."]}, "run_times": {"this_property": ["HSE06 single point with band energies (52 atoms, 18 k-points, bands at 10 k-points): 55 s on 16 vCPUs (AMD EPYC).", "r²SCAN+rVV10 single point with independent-particle optics (52 atoms, 36 k-points, 18-point k-mesh for the optics, 212 bands, k·p interpolation between the k-points): 28 s on 16 vCPUs (AMD EPYC).", "r²SCAN+rVV10 single point with independent-particle optics (52 atoms, 36 k-points, 1 k-point for the optics, 74 empty bands): 28 s on 16 vCPUs (AMD EPYC).", "Together these used 30 vCPU-minutes."]}}